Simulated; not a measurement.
{"series": "ZrO2 with 4 Ce on cation sites, in a cell of 32 formula units, as a (001) film", "what_changes": "the strain", "about": "These values are gathered from the members' own records, and the series may have further members that aren't given here. A pair of members is compared in the methods that have both. The methods disagree on it if two put it in opposite orders, each by more than any stated margin, and it's otherwise too close to tell if one is within that margin. Signs are counted likewise. A percentage is null where the mean size is within the margin. Agreement between methods doesn't show that they're right.", "quantities": [{"quantity": "the monoclinic (P2₁/c) phase's energy over that of the polar phase in the film's named orientation, in meV per formula unit", "methods_and_checks": ["DFT, from structures that the learned potential PET-MAD proposed. Each semilocal functional has its own relaxations, and any other method is a single point on those of r²SCAN+rVV10. A film is a bulk cell, strained from its own composition's stress-free polar phase. This phase takes its lowest orientation on that plane in r²SCAN+rVV10, while the polar one that it's set against isn't turned. The other methods mostly keep that orientation, which needn't be their lowest. The nearest checks against measurements follow, for r²SCAN+rVV10. The tetragonal phase's energy over the monoclinic's at 0 K, against the heats of that change in hot HfO2 and ZrO2: 28% too high on 2 values (mark 30%); the change is 98% off. This missed our marks. Whether the dopants with which one lab found a high remanent polarisation (Y, La, Sr, Ba, Nd, Sm and Er) favour polar over monoclinic HfO2, at 6.25%, more than those with a low one (Al, Ga, In, Mg, Co and Ni): 42 of 42 pairs go the right way. This met our marks. The order within either group wasn't tested. Which way HfO2's phases move with more Y, Sr, Ba, Mg or Ce, against experiment: 5 of 6 go the right way. This met our marks. The wrong one is Mg's."], "members": [{"member": "-2%", "note": "Its own record lists a doubt. The cell that is listed as the monoclinic phase is strongly distorted, and lies 44% of the way to the tetragonal phase.", "r²SCAN": -17.5, "PBEsol": -16.3, "LDA": -4.9, "HSE06": -30.4}, {"member": "0%", "r²SCAN+rVV10": -3.0, "r²SCAN": -16.6, "PBEsol": -20.7, "LDA": -6.4, "HSE06": -28.2}, {"member": "2%", "r²SCAN+rVV10": -40.9, "r²SCAN": -57.1, "PBEsol": -59.5, "LDA": -45.8, "HSE06": -77.7}]}, {"quantity": "the tetragonal (P4₂/nmc) phase's energy over that of the polar phase in the film's named orientation, in meV per formula unit", "methods_and_checks": ["DFT, from structures that the learned potential PET-MAD proposed. Each semilocal functional has its own relaxations, and any other method is a single point on those of r²SCAN+rVV10. A film is a bulk cell, strained from its own composition's stress-free polar phase. This phase takes its lowest orientation on that plane in r²SCAN+rVV10, while the polar one that it's set against isn't turned. The other methods mostly keep that orientation, which needn't be their lowest. The nearest checks against measurements follow, for r²SCAN+rVV10. The tetragonal phase's energy over the monoclinic's at 0 K, against the heats of that change in hot HfO2 and ZrO2: 28% too high on 2 values (mark 30%); the change is 98% off. This missed our marks. Whether the dopants with which one lab found a high remanent polarisation (Y, La, Sr, Ba, Nd, Sm and Er) favour polar over monoclinic HfO2, at 6.25%, more than those with a low one (Al, Ga, In, Mg, Co and Ni): 42 of 42 pairs go the right way. This met our marks. The order within either group wasn't tested. Which way HfO2's phases move with more Y, Sr, Ba, Mg or Ce, against experiment: 5 of 6 go the right way. This met our marks. The wrong one is Mg's."], "members": [{"member": "-2%", "r²SCAN+rVV10": -8.4, "r²SCAN": -1.6, "PBEsol": -12.0, "LDA": -34.0, "HSE06": 1.3}, {"member": "0%", "r²SCAN+rVV10": 13.4, "r²SCAN": 17.6, "PBEsol": 11.9, "LDA": -2.4, "HSE06": 20.3}, {"member": "2%", "note": "Its own record lists a doubt. The cell that is listed as tetragonal is so only on average. It has distorted with the cell's own period, and only 0% of the Hf and Zr that could have eight bonds keep them. An undistorted tetragonal phase would lie higher.", "r²SCAN+rVV10": -2.7, "r²SCAN": -16.5, "PBEsol": -21.0, "LDA": -6.8, "HSE06": -32.8}], "agreement": {"margin": 2.0, "all methods": {"on_each_member's_sign": {"agree": 1, "disagree": 1, "too_close_to_tell": 1}, "on_each_pair's_order": {"agree": 2, "disagree": 1}}, "r²SCAN against r²SCAN+rVV10": {"on_each_member's_sign": {"agree": 2, "disagree": 0, "too_close_to_tell": 1}, "on_each_pair's_order": {"agree": 2, "disagree": 1}, "mean_difference": -0.933, "mean_absolute_difference_as_percent_of_the_mean_size": 101.2, "mean_absolute_difference_in_changes_between_members_as_percent_of_their_mean_size": 94.5}, "PBEsol against r²SCAN+rVV10": {"on_each_member's_sign": {"agree": 3, "disagree": 0}, "on_each_pair's_order": {"agree": 2, "disagree": 1}, "mean_difference": -7.8, "mean_absolute_difference_as_percent_of_the_mean_size": 95.5, "mean_absolute_difference_in_changes_between_members_as_percent_of_their_mean_size": 77.1}, "LDA against r²SCAN+rVV10": {"on_each_member's_sign": {"agree": 2, "disagree": 1}, "on_each_pair's_order": {"agree": 3, "disagree": 0}, "mean_difference": -15.2, "mean_absolute_difference_as_percent_of_the_mean_size": 185.7, "mean_absolute_difference_in_changes_between_members_as_percent_of_their_mean_size": 98.6}, "HSE06 against r²SCAN+rVV10": {"on_each_member's_sign": {"agree": 2, "disagree": 0, "too_close_to_tell": 1}, "on_each_pair's_order": {"agree": 2, "disagree": 1}, "mean_difference": -4.5, "mean_absolute_difference_as_percent_of_the_mean_size": 190.6, "mean_absolute_difference_in_changes_between_members_as_percent_of_their_mean_size": 182.6}}}, {"quantity": "the best-oriented polar phase's energy over that of the polar phase in the film's named orientation, in meV per formula unit", "methods_and_checks": ["DFT, from structures that the learned potential PET-MAD proposed. Each semilocal functional has its own relaxations, and any other method is a single point on those of r²SCAN+rVV10. A film is a bulk cell, strained from its own composition's stress-free polar phase. This phase takes its lowest orientation on that plane in r²SCAN+rVV10, while the polar one that it's set against isn't turned. The other methods mostly keep that orientation, which needn't be their lowest. The nearest checks against measurements follow, for r²SCAN+rVV10. The tetragonal phase's energy over the monoclinic's at 0 K, against the heats of that change in hot HfO2 and ZrO2: 28% too high on 2 values (mark 30%); the change is 98% off. This missed our marks. Whether the dopants with which one lab found a high remanent polarisation (Y, La, Sr, Ba, Nd, Sm and Er) favour polar over monoclinic HfO2, at 6.25%, more than those with a low one (Al, Ga, In, Mg, Co and Ni): 42 of 42 pairs go the right way. This met our marks. The order within either group wasn't tested. Which way HfO2's phases move with more Y, Sr, Ba, Mg or Ce, against experiment: 5 of 6 go the right way. This met our marks. The wrong one is Mg's."], "members": [{"member": "-2%", "r²SCAN+rVV10": -23.9, "r²SCAN": -22.7, "PBEsol": -23.0, "LDA": -24.5, "HSE06": -20.5}, {"member": "0%", "r²SCAN+rVV10": 0.0, "r²SCAN": 0.0, "PBEsol": 0.0, "LDA": 0.0, "HSE06": 0.0}, {"member": "2%", "r²SCAN+rVV10": -11.9, "r²SCAN": -12.0, "PBEsol": -11.1, "LDA": -10.8, "HSE06": -13.1}], "agreement": {"margin": 2.0, "all methods": {"on_each_member's_sign": {"agree": 2, "disagree": 0, "too_close_to_tell": 1}, "on_each_pair's_order": {"agree": 3, "disagree": 0}}, "r²SCAN against r²SCAN+rVV10": {"on_each_member's_sign": {"agree": 2, "disagree": 0, "too_close_to_tell": 1}, "on_each_pair's_order": {"agree": 3, "disagree": 0}, "mean_difference": 0.367, "mean_absolute_difference_as_percent_of_the_mean_size": 3.6, "mean_absolute_difference_in_changes_between_members_as_percent_of_their_mean_size": 5.4}, "PBEsol against r²SCAN+rVV10": {"on_each_member's_sign": {"agree": 2, "disagree": 0, "too_close_to_tell": 1}, "on_each_pair's_order": {"agree": 3, "disagree": 0}, "mean_difference": 0.567, "mean_absolute_difference_as_percent_of_the_mean_size": 4.7, "mean_absolute_difference_in_changes_between_members_as_percent_of_their_mean_size": 3.8}, "LDA against r²SCAN+rVV10": {"on_each_member's_sign": {"agree": 2, "disagree": 0, "too_close_to_tell": 1}, "on_each_pair's_order": {"agree": 3, "disagree": 0}, "mean_difference": 0.167, "mean_absolute_difference_as_percent_of_the_mean_size": 4.7, "mean_absolute_difference_in_changes_between_members_as_percent_of_their_mean_size": 7.1}, "HSE06 against r²SCAN+rVV10": {"on_each_member's_sign": {"agree": 2, "disagree": 0, "too_close_to_tell": 1}, "on_each_pair's_order": {"agree": 3, "disagree": 0}, "mean_difference": 0.733, "mean_absolute_difference_as_percent_of_the_mean_size": 12.8, "mean_absolute_difference_in_changes_between_members_as_percent_of_their_mean_size": 19.2}}}, {"quantity": "the polar phase's gap, in eV", "methods_and_checks": ["DFT, from structures that the learned potential PET-MAD proposed. Each semilocal functional has its own relaxations, and any other method is a single point on those of r²SCAN+rVV10. A film is a bulk cell, strained from its own composition's stress-free polar phase. The gap counts a defect's level. The nearest checks against measurements follow. The HSE06 gap, against a film of Hf0.5Zr0.5O2: 6% too high on 1 value (mark 10%). This met our marks."], "members": [{"member": "-2%", "r²SCAN+rVV10": 2.39, "r²SCAN": 2.35, "PBEsol": 2.1, "LDA": 2.16, "HSE06": 3.99}, {"member": "0%", "r²SCAN+rVV10": 2.3, "r²SCAN": 2.27, "PBEsol": 2.03, "LDA": 2.08, "HSE06": 3.87}, {"member": "2%", "r²SCAN+rVV10": 2.21, "r²SCAN": 2.19, "PBEsol": 1.94, "LDA": 1.99, "HSE06": 3.74}], "agreement": {"margin": 0.03, "all methods": {"on_each_member's_sign": {"agree": 3, "disagree": 0}, "on_each_pair's_order": {"agree": 3, "disagree": 0}}, "r²SCAN against r²SCAN+rVV10": {"on_each_member's_sign": {"agree": 3, "disagree": 0}, "on_each_pair's_order": {"agree": 3, "disagree": 0}, "mean_difference": -0.03, "mean_absolute_difference_as_percent_of_the_mean_size": 1.3, "mean_absolute_difference_in_changes_between_members_as_percent_of_their_mean_size": 11.1}, "PBEsol against r²SCAN+rVV10": {"on_each_member's_sign": {"agree": 3, "disagree": 0}, "on_each_pair's_order": {"agree": 3, "disagree": 0}, "mean_difference": -0.277, "mean_absolute_difference_as_percent_of_the_mean_size": 12.0, "mean_absolute_difference_in_changes_between_members_as_percent_of_their_mean_size": 11.1}, "LDA against r²SCAN+rVV10": {"on_each_member's_sign": {"agree": 3, "disagree": 0}, "on_each_pair's_order": {"agree": 3, "disagree": 0}, "mean_difference": -0.223, "mean_absolute_difference_as_percent_of_the_mean_size": 9.7, "mean_absolute_difference_in_changes_between_members_as_percent_of_their_mean_size": 5.6}, "HSE06 against r²SCAN+rVV10": {"on_each_member's_sign": {"agree": 3, "disagree": 0}, "on_each_pair's_order": {"agree": 3, "disagree": 0}, "mean_difference": 1.57, "mean_absolute_difference_as_percent_of_the_mean_size": 68.1, "mean_absolute_difference_in_changes_between_members_as_percent_of_their_mean_size": 38.9}}}, {"quantity": "the barrier to uniform reversal by the tetragonal structure, in meV per formula unit", "methods_and_checks": ["DFT, from structures that the learned potential PET-MAD proposed. Each semilocal functional has its own relaxations, and any other method is a single point on those of r²SCAN+rVV10. A film is a bulk cell, strained from its own composition's stress-free polar phase. A barrier is its top over the starting state, so it leaves out the larger climb from any lower structure on the way. Barriers have no measured values. The nearest checks against measurements follow, for r²SCAN+rVV10. The steepest slope of a uniform reversal's energy against its polarisation, on the route where it's least, against the coercive fields along c of (111) HfO2 films with Ce, Y or Zr: 7.7 times as large on 5 values (mark 50%). This missed our marks. Films switch by nuclei and moving walls."], "members": [{"member": "-2%", "r²SCAN+rVV10": 25.6, "r²SCAN": 25.7, "PBEsol": 21.4, "LDA": 16.1, "HSE06": 22.9}, {"member": "0%", "r²SCAN+rVV10": 25.6, "r²SCAN": 25.7, "PBEsol": 23.6, "LDA": 19.5, "HSE06": 25.5}, {"member": "2%", "note": "No value, for a reason that its own record gives."}], "agreement": {"margin": 2.0, "all methods": {"on_each_member's_sign": {"agree": 2, "disagree": 0}, "on_each_pair's_order": {"agree": 0, "disagree": 0, "too_close_to_tell": 1}}, "r²SCAN against r²SCAN+rVV10": {"on_each_member's_sign": {"agree": 2, "disagree": 0}, "on_each_pair's_order": {"agree": 0, "disagree": 0, "too_close_to_tell": 1}, "mean_difference": 0.1, "mean_absolute_difference_as_percent_of_the_mean_size": 0.4, "mean_absolute_difference_in_changes_between_members_as_percent_of_their_mean_size": null}, "PBEsol against r²SCAN+rVV10": {"on_each_member's_sign": {"agree": 2, "disagree": 0}, "on_each_pair's_order": {"agree": 0, "disagree": 0, "too_close_to_tell": 1}, "mean_difference": -3.1, "mean_absolute_difference_as_percent_of_the_mean_size": 12.1, "mean_absolute_difference_in_changes_between_members_as_percent_of_their_mean_size": null}, "LDA against r²SCAN+rVV10": {"on_each_member's_sign": {"agree": 2, "disagree": 0}, "on_each_pair's_order": {"agree": 0, "disagree": 0, "too_close_to_tell": 1}, "mean_difference": -7.8, "mean_absolute_difference_as_percent_of_the_mean_size": 30.5, "mean_absolute_difference_in_changes_between_members_as_percent_of_their_mean_size": null}, "HSE06 against r²SCAN+rVV10": {"on_each_member's_sign": {"agree": 2, "disagree": 0}, "on_each_pair's_order": {"agree": 0, "disagree": 0, "too_close_to_tell": 1}, "mean_difference": -1.4, "mean_absolute_difference_as_percent_of_the_mean_size": 5.5, "mean_absolute_difference_in_changes_between_members_as_percent_of_their_mean_size": null}}}, {"quantity": "the barrier to uniform reversal across the cation planes, in meV per formula unit", "methods_and_checks": ["DFT, from structures that the learned potential PET-MAD proposed. Each semilocal functional has its own relaxations, and any other method is a single point on those of r²SCAN+rVV10. A film is a bulk cell, strained from its own composition's stress-free polar phase. A barrier is its top over the starting state, so it leaves out the larger climb from any lower structure on the way. Barriers have no measured values. The nearest checks against measurements follow, for r²SCAN+rVV10. The steepest slope of a uniform reversal's energy against its polarisation, on the route where it's least, against the coercive fields along c of (111) HfO2 films with Ce, Y or Zr: 7.7 times as large on 5 values (mark 50%). This missed our marks. Films switch by nuclei and moving walls."], "members": [{"member": "-2%", "note": "Its own record lists a doubt. In LDA the band across the cation planes settled on another way than in r²SCAN+rVV10, so its top (125.3 meV per formula unit) isn't counted as this route's barrier.", "r²SCAN+rVV10": 118.6, "r²SCAN": 129.3, "PBEsol": 122.8, "HSE06": 147.2}, {"member": "0%", "r²SCAN+rVV10": 131.9, "r²SCAN": 145.2, "PBEsol": 137.9, "LDA": 136.1, "HSE06": 166.0}, {"member": "2%", "r²SCAN+rVV10": 137.1, "r²SCAN": 156.9, "PBEsol": 140.8, "LDA": 128.8, "HSE06": 181.2}], "agreement": {"margin": 2.0, "all methods": {"on_each_member's_sign": {"agree": 3, "disagree": 0}, "on_each_pair's_order": {"agree": 2, "disagree": 1}}, "r²SCAN against r²SCAN+rVV10": {"on_each_member's_sign": {"agree": 3, "disagree": 0}, "on_each_pair's_order": {"agree": 3, "disagree": 0}, "mean_difference": 14.6, "mean_absolute_difference_as_percent_of_the_mean_size": 11.3, "mean_absolute_difference_in_changes_between_members_as_percent_of_their_mean_size": 49.2}, "PBEsol against r²SCAN+rVV10": {"on_each_member's_sign": {"agree": 3, "disagree": 0}, "on_each_pair's_order": {"agree": 3, "disagree": 0}, "mean_difference": 4.63, "mean_absolute_difference_as_percent_of_the_mean_size": 3.6, "mean_absolute_difference_in_changes_between_members_as_percent_of_their_mean_size": 12.4}, "HSE06 against r²SCAN+rVV10": {"on_each_member's_sign": {"agree": 3, "disagree": 0}, "on_each_pair's_order": {"agree": 3, "disagree": 0}, "mean_difference": 35.6, "mean_absolute_difference_as_percent_of_the_mean_size": 27.6, "mean_absolute_difference_in_changes_between_members_as_percent_of_their_mean_size": 83.8}, "LDA against r²SCAN+rVV10": {"on_each_member's_sign": {"agree": 2, "disagree": 0}, "on_each_pair's_order": {"agree": 0, "disagree": 1}, "mean_difference": -2.05, "mean_absolute_difference_as_percent_of_the_mean_size": 4.6, "mean_absolute_difference_in_changes_between_members_as_percent_of_their_mean_size": 240.4}}}, {"quantity": "the barrier on the lowest free path found, in meV per formula unit", "methods_and_checks": ["DFT, from structures that the learned potential PET-MAD proposed. Each semilocal functional has its own relaxations, and any other method is a single point on those of r²SCAN+rVV10. A film is a bulk cell, strained from its own composition's stress-free polar phase. A barrier is its top over the starting state, so it leaves out the larger climb from any lower structure on the way. On a free path the rows of atoms needn't reverse in step, so its barrier depends on the cell's size. The main method is r²SCAN+rVV10. The other methods have only the saddle that is highest in the main one. Barriers have no measured values. The nearest checks against measurements follow, for r²SCAN+rVV10. The steepest slope of a uniform reversal's energy against its polarisation, on the route where it's least, against the coercive fields along c of (111) HfO2 films with Ce, Y or Zr: 7.7 times as large on 5 values (mark 50%). This missed our marks. Films switch by nuclei and moving walls."], "members": [{"member": "-2%", "r²SCAN+rVV10": 19.4, "r²SCAN": 20.6, "PBEsol": 15.1, "LDA": 8.2, "HSE06": 18.3}, {"member": "0%", "r²SCAN+rVV10": 22.7, "r²SCAN": 23.1, "PBEsol": 20.7, "LDA": 15.6, "HSE06": 23.0}, {"member": "2%", "note": "Its own record lists a doubt. In PET-MAD the free path passes through a structure 45 meV per formula unit below both polar states. The barrier that is given counts from the start, and the climb out of that structure is larger. On the free path HSE06 has only a point at the r²SCAN+rVV10 top, and is much lower there. Its own top may lie elsewhere on that path and be higher.", "r²SCAN+rVV10": 13.9, "r²SCAN": 8.6, "PBEsol": 12.2, "LDA": 18.6, "HSE06": 3.6}], "agreement": {"margin": 2.0, "all methods": {"on_each_member's_sign": {"agree": 3, "disagree": 0}, "on_each_pair's_order": {"agree": 1, "disagree": 2}}, "r²SCAN against r²SCAN+rVV10": {"on_each_member's_sign": {"agree": 3, "disagree": 0}, "on_each_pair's_order": {"agree": 3, "disagree": 0}, "mean_difference": -1.23, "mean_absolute_difference_as_percent_of_the_mean_size": 12.3, "mean_absolute_difference_in_changes_between_members_as_percent_of_their_mean_size": 73.9}, "PBEsol against r²SCAN+rVV10": {"on_each_member's_sign": {"agree": 3, "disagree": 0}, "on_each_pair's_order": {"agree": 3, "disagree": 0}, "mean_difference": -2.67, "mean_absolute_difference_as_percent_of_the_mean_size": 14.3, "mean_absolute_difference_in_changes_between_members_as_percent_of_their_mean_size": 29.5}, "LDA against r²SCAN+rVV10": {"on_each_member's_sign": {"agree": 3, "disagree": 0}, "on_each_pair's_order": {"agree": 1, "disagree": 2}, "mean_difference": -4.53, "mean_absolute_difference_as_percent_of_the_mean_size": 41.1, "mean_absolute_difference_in_changes_between_members_as_percent_of_their_mean_size": 180.7}, "HSE06 against r²SCAN+rVV10": {"on_each_member's_sign": {"agree": 3, "disagree": 0}, "on_each_pair's_order": {"agree": 3, "disagree": 0}, "mean_difference": -3.7, "mean_absolute_difference_as_percent_of_the_mean_size": 20.9, "mean_absolute_difference_in_changes_between_members_as_percent_of_their_mean_size": 120.5}}}, {"quantity": "the polarisation that reverses by the tetragonal structure, in μC/cm²", "methods_and_checks": ["DFT, from structures that the learned potential PET-MAD proposed. Each semilocal functional has its own relaxations, and any other method is a single point on those of r²SCAN+rVV10. A film is a bulk cell, strained from its own composition's stress-free polar phase. The nearest checks against measurements follow, for r²SCAN+rVV10. The polarisation by the tetragonal route, against spontaneous ones inferred from Y-doped HfO2 films: 12% off on 3 values (mark 20%). This met our marks. That polarisation, against √3 times the remanent one of (111) HfO2 films with Ce, Y or Zr: 2.1 times as large on 5 values (mark 20%); the changes are 46% off; 2 of 2 go the right way. This missed our marks. A remanent value counts only the part of a film that is polar and switches."], "members": [{"member": "-2%", "r²SCAN+rVV10": 53.2, "r²SCAN": 51.9, "PBEsol": 53.0, "LDA": 52.7}, {"member": "0%", "r²SCAN+rVV10": 47.6, "r²SCAN": 45.6, "PBEsol": 47.9, "LDA": 49.1}, {"member": "2%", "r²SCAN+rVV10": 40.3, "r²SCAN": 37.3, "PBEsol": 41.1, "LDA": 44.5}], "agreement": {"margin": 0.3, "all methods": {"on_each_member's_sign": {"agree": 3, "disagree": 0}, "on_each_pair's_order": {"agree": 3, "disagree": 0}}, "r²SCAN against r²SCAN+rVV10": {"on_each_member's_sign": {"agree": 3, "disagree": 0}, "on_each_pair's_order": {"agree": 3, "disagree": 0}, "mean_difference": -2.1, "mean_absolute_difference_as_percent_of_the_mean_size": 4.5, "mean_absolute_difference_in_changes_between_members_as_percent_of_their_mean_size": 13.2}, "PBEsol against r²SCAN+rVV10": {"on_each_member's_sign": {"agree": 3, "disagree": 0}, "on_each_pair's_order": {"agree": 3, "disagree": 0}, "mean_difference": 0.3, "mean_absolute_difference_as_percent_of_the_mean_size": 0.9, "mean_absolute_difference_in_changes_between_members_as_percent_of_their_mean_size": 7.8}, "LDA against r²SCAN+rVV10": {"on_each_member's_sign": {"agree": 3, "disagree": 0}, "on_each_pair's_order": {"agree": 3, "disagree": 0}, "mean_difference": 1.73, "mean_absolute_difference_as_percent_of_the_mean_size": 4.4, "mean_absolute_difference_in_changes_between_members_as_percent_of_their_mean_size": 36.4}}}, {"quantity": "the polarisation that reverses across the cation planes, in μC/cm²", "methods_and_checks": ["DFT, from structures that the learned potential PET-MAD proposed. Each semilocal functional has its own relaxations, and any other method is a single point on those of r²SCAN+rVV10. A film is a bulk cell, strained from its own composition's stress-free polar phase. The nearest checks against measurements follow, for r²SCAN+rVV10. The polarisation by the tetragonal route, against spontaneous ones inferred from Y-doped HfO2 films: 12% off on 3 values (mark 20%). This met our marks. That polarisation, against √3 times the remanent one of (111) HfO2 films with Ce, Y or Zr: 2.1 times as large on 5 values (mark 20%); the changes are 46% off; 2 of 2 go the right way. This missed our marks. A remanent value counts only the part of a film that is polar and switches."], "members": [{"member": "-2%", "r²SCAN+rVV10": 70.2, "r²SCAN": 70.8, "PBEsol": 71.0, "LDA": 73.1}, {"member": "0%", "r²SCAN+rVV10": 70.9, "r²SCAN": 72.2, "PBEsol": 71.2, "LDA": 71.8}, {"member": "2%", "r²SCAN+rVV10": 73.5, "r²SCAN": 76.0, "PBEsol": 73.3, "LDA": 71.7}], "agreement": {"margin": 0.3, "all methods": {"on_each_member's_sign": {"agree": 3, "disagree": 0}, "on_each_pair's_order": {"agree": 0, "disagree": 2, "too_close_to_tell": 1}}, "r²SCAN against r²SCAN+rVV10": {"on_each_member's_sign": {"agree": 3, "disagree": 0}, "on_each_pair's_order": {"agree": 3, "disagree": 0}, "mean_difference": 1.47, "mean_absolute_difference_as_percent_of_the_mean_size": 2.1, "mean_absolute_difference_in_changes_between_members_as_percent_of_their_mean_size": 57.6}, "PBEsol against r²SCAN+rVV10": {"on_each_member's_sign": {"agree": 3, "disagree": 0}, "on_each_pair's_order": {"agree": 2, "disagree": 0, "too_close_to_tell": 1}, "mean_difference": 0.3, "mean_absolute_difference_as_percent_of_the_mean_size": 0.6, "mean_absolute_difference_in_changes_between_members_as_percent_of_their_mean_size": 30.3}, "LDA against r²SCAN+rVV10": {"on_each_member's_sign": {"agree": 3, "disagree": 0}, "on_each_pair's_order": {"agree": 0, "disagree": 2, "too_close_to_tell": 1}, "mean_difference": 0.667, "mean_absolute_difference_as_percent_of_the_mean_size": 2.6, "mean_absolute_difference_in_changes_between_members_as_percent_of_their_mean_size": 142.4}}}]}